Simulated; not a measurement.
{"formula": "MgMoTeO6", "space_group": "P2_12_12", "property": "point defect", "of": {"defect": "Tm on Te's site"}, "method": {"name": "r²SCAN+rVV10 supercell at one k-point, searched from several starting structures in PBEsol, relaxed in VASP, given its energies by single points in our DFT code, corrected for its size, and set against HSE06's band edges, with the 4f electrons of Tm held in the core, as many as Tm³⁺ has", "program": "VASP 6.6.1 for the supercells' structures, with our DFT code for their energies, our DFT code for the band edges and the permittivity, and pydefect 0.10.1 for the correction", "known_error": "This sort of defect wasn't checked systematically, but donors' levels deeper than 0.1 eV were 0.4 eV from measured ones on average, and anion vacancies' 0.6 eV; any level at which the 4f shell of Tm gains or loses an electron is missing, and so is any charge that needs one, and localised holes were up to 0.8 eV too deep; formation energies were 0.5 eV off for Schottky and Frenkel pairs, nearly all in halides, and a like calculation of neutral oxygen vacancies was 0.8 eV off. All those tests but the oxygen vacancies' had VASP's energies for the supercells, and not our DFT code's. The cells weren't relaxed again in our DFT code, which would usually change the energies only slightly. A capture's relaxation and emission peak are more sensitive to that."}, "notes": ["Charges from +1 to −1 were calculated, in a supercell of 72 atoms whose images lie 10.3 Å apart. There, at one mean-value k-point, away from Γ, VASP relaxed eight defect structures with PBEsol, and then, with r²SCAN+rVV10, the best at each charge that the defect held. A relaxation stops, often at its first step in the second functional, once it is predicted to gain under 4 meV more in the first or 8 meV in the second, and that gain is counted. One that runs out of steps may have up to 50 meV left. The size correction (after Kumagai and Oba) uses a static permittivity of 6 to 21 by axis.", "The 4f electrons of Tm are held in the core, so any band edge, level or trapping that they would bring is left out.", "This Tm has no valence electron left to give once the defect's charge is −1, so at +1 the further holes are on the host's atoms. Only the nearest neighbours are listed, so longer bonds may be left out. In such a compound of Mo, HSE06's gap may be too wide as well as too narrow, and the levels' depths err with it. The edges' error also passes into the formation energies of charged states, and of those with a shallow or localised carrier.", "The remaining notes are on the crystal's structure and ground state.", "In a wide-gap oxide of Ti, V, Nb, Ta, Mo or W, the gap in r²SCAN+rVV10 is typically 0 to 15% below the measured edge of absorption, by our tests."], "caution": "Some of these results are doubtful; see the notes after them.", "values": {"host_band_gap_eV": 4.19, "stable_charges": [1, 0, -1], "transition_levels": [{"charges": "+1/0", "above_valence_band_eV": null, "below_conduction_band_eV": null}, {"charges": "0/-1", "above_valence_band_eV": 1.65, "below_conduction_band_eV": 2.54, "kind": "hole localised at the defect"}], "formation_energy_with_fermi_level_at_valence_band_top_eV": {"+1": null, "0": 2.47, "-1": 4.12}, "formation_energy_with_fermi_level_in_mid_gap_eV": 2.03, "growth_for_these_energies": {"favours_the_defect": "most", "chemical_potentials_from_elements_at_0_K_eV": {"Tm": -9.39, "Te": -1.16}, "in_equilibrium_with": ["the phases into which the crystal would decompose, in its place", "O₂ gas at 1000 K and 1 bar", "solid TeO₂ from the Materials Project", "solid Tm₂Te₄O₁₁ from the Materials Project"]}, "unpaired_electrons_outside_4f_shells": {"+1": null, "0": 1, "-1": 0}, "capture_of_a_carrier": {"charge_before": 0, "captures": "electron", "zero_phonon_line_eV": 2.54, "relaxation_energy_eV": 1.28, "mean_phonon_energy_meV": 42, "huang_rhys_factor": 30.7, "classical_barrier_to_nonradiative_capture_eV": 0.31, "emission_peak_if_radiative_eV": 1.26, "emission_width_at_300_K_eV": 0.67}}, "structure": {"cell": {"a": 5.02, "b": 5.255, "c": 8.816}, "sites": [["Mg", "2a", 0, 0, 0.0317], ["Mo", "2b", 0, 0.5, 0.6889], ["Te", "2b", 0, 0.5, 0.2465], ["O", "4c", 0.1492, 0.2831, 0.5721], ["O", "4c", 0.2233, 0.671, 0.1065], ["O", "4c", 0.2346, 0.1733, 0.2068]], "relaxed_in": "r²SCAN+rVV10", "starting_structure": "a measured one from the Crystallography Open Database"}, "ground_state": {"method": "r²SCAN+rVV10", "program": "our DFT code", "energy_above_hull_meV_per_atom": 11, "magnetic_order": "none"}, "notes_on_the_results": {"notes": ["Aligned by the mean electrostatic potential, HSE06's valence-band top lies 0.55 eV below r²SCAN+rVV10's, and its conduction-band bottom 0.33 eV above r²SCAN+rVV10's, whose gap is 3.31 eV with the supercell's settings. These values leave out spin–orbit coupling, which narrows the ground state's gap by 0.03 eV. Unless it is said below, a deep level stays put while those edges move, so its depth changes by that edge's shift.", "The formation energies and levels are from single points in our DFT code with r²SCAN+rVV10, at the same k-point, on the structures that VASP relaxed: the perfect cell's and the defect's at charges of +1, 0 and −1, and also as the trapped hole distorts it. The elements' energies are our DFT code's too, as the chemical potentials are. The structures, the spins, the orbitals that decide which states count and the relaxation that follows a capture are VASP's. So are r²SCAN's own gap and band edges above, and the energy by which the perfect crystal traps a carrier, which therefore compares only roughly with the energies here. Our DFT code holds the 4f electrons of Tm in the core too, with an f projector that was set by agreement with VASP.", "The level (+1/0) isn't settled, since if the localised hole comes out too deep, it comes out too near the valence band. At the level (0/−1) the hole is localised on a single O (one with 2 Mg, 1 Mo and 1 Tm neighbours). Its energy is taken from the orbital that it empties, in the distorted cell with that orbital filled, since r²SCAN would spread it out, and moves with the valence-band top from r²SCAN to HSE06.", "At a charge of −1, it has 6 O at 2.20 to 2.39 Å, where Te had 4 O at 1.89 to 2.11 Å, and lies 0.4 Å off the site. At a charge of +1, it has 8 O at 2.23 to 2.59 Å, where Te had 4 O at 1.89 to 2.11 Å, and lies 0.5 Å off the site, and 4 O atoms have moved 0.7 to 0.9 Å off their sites. At a charge of 0 the defect has the localised hole. 81% of its orbital is on one O. The O's 2 bonds to Mg, of 2.01 to 2.08 Å, lengthen by 0.02 Å, its bond to Tm, of 2.20 Å, lengthens by 0.13 Å, and its bond to Mo, of 2.27 Å, lengthens by 0.64 Å. The O moves 0.42 Å relative to those neighbours.", "The competing phases have Tm only as trivalent, so a real phase with another valence could raise the defect's least cost. These energies put the crystal 11 meV per atom above its competing phases of other formulas, which is within the functional's error, so it is taken as level with them, which narrows the chemical potentials' range or fixes them.", "At a charge of 0 the defect can capture an electron from the conduction-band bottom, which frees 2.54 eV. The atoms then move, by 4.5 amu^½ Å in mass-weighted distance, and give 1.28 eV to phonons, so the emission peaks at 1.26 eV. Of that relaxation, 0.34 eV is the correction for the cell's size, mostly for the ions' polarisation beyond it. The motion and its forces are only those within the cell. By the forces that set off that motion, the phonons' mean energy is 42 meV, and so the Huang–Rhys factor is 31. That makes the band 0.55 eV wide at half its height in the cold, and 0.67 eV at 300 K. The two states' parabolas cross 0.31 eV up, which is the classical barrier to capture without light. Any error in HSE06's gap passes into these energies. Stiff modes rule the phonons' mean energy, so the Huang–Rhys factor is a lower bound. This isn't the light of a transition within Tm's own d or f shells, which wasn't calculated. The electron is taken from its band's edge, though by this method it first traps itself in this crystal, by 0.62 eV, which would lower the zero-phonon line by as much. In our tests in GaN, this method's emission peaks were 0.15 to 0.9 eV too low.", "By this method a hole also traps itself in the perfect crystal, by 0.55 eV, so no more than the rest of its depth binds it to the defect.", "O₂ is taken as no richer than at 1000 K and 1 bar, and all else is at 0 K. With the Fermi level less than 0.07 eV below the conduction-band bottom its energy is below zero, so it would form until it had pushed the Fermi level back. The supercell's shape and volume were held, and the strain around this Tm reaches its images, so the formation energies may be too high or too low.", "With two or more holes, this defect may have a lower structure than the search found, since two O atoms can then bond, and not every pair was tried. So the values that this is likeliest to change aren't given, and the others are for the structures that were found."]}, "run_times": {"this_property": ["Our DFT code, r²SCAN single point, 2 runs (18 atoms): 19 s (48 k-points) and 27 s (150 k-points) on 4 vCPUs (AMD EPYC).", "Our DFT code, r²SCAN single point with band energies (18 atoms, 48 k-points, bands at 72 k-points): 12 s on 16 vCPUs (AMD EPYC).", "Our DFT code, r²SCAN single point with band energies, 3 runs (18 atoms): from 19 s (48 k-points, bands at 27 k-points) to 22 s (72 k-points, bands at 4 k-points) on 4 vCPUs (AMD EPYC), summing to 63 s.", "Our DFT code, HSE06 single point with band energies (18 atoms, 24 k-points, bands at 6 k-points): 81 s on 16 vCPUs (AMD EPYC).", "Our DFT code, r²SCAN DFPT Γ-point phonons, permittivity and Born charges with their ground state (18 atoms, 48 k-points, further k-points of its own for the field's response): 58 s on 16 vCPUs (AMD EPYC).", "pydefect, finite-size charge corrections, 16 runs: 2 to 5 s each on 4 vCPUs, summing to 39 s.", "Our DFT code, r²SCAN+rVV10 single point, 4 runs (72 atoms, 1 k-point): from 12 s to 51 s (both of those: charged cell) on 16 vCPUs (Intel Xeon), summing to 1.9 min.", "Our DFT code, r²SCAN+rVV10 single point (72 atoms, 1 k-point): 25 s on 4 vCPUs (Intel Xeon).", "Our DFT code, r²SCAN+rVV10 single point with band energies, 2 runs (18 atoms, 72 k-points): 20 s (bands at 4 k-points) and 32 s (bands at 14 k-points) on 4 vCPUs (Intel Xeon).", "Its runs, timed or not, include those on the perfect crystal, and any on an element, but not those behind its hull of competing phases."]}}